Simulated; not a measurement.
{"formula": "CaAgAs", "space_group": "P-62m", "property": "Seebeck coefficient against doping and temperature", "of": {"carriers": "electrons"}, "method": {"name": "Boltzmann equation at a constant relaxation time, on r²SCAN's bands with spin–orbit coupling", "program": "The DFT code and BoltzTraP2 26.3.1", "known_error": "In our tests on six undoped semimetals at 300 K, it had the wrong sign in four, and missed the measured coefficients by 9 to 177 μV/K. In later tests with the DFT code on ScAs and WSi₂, whose bands overlap by over 1 eV, it had the right signs, and missed their small coefficients by up to 7 μV/K. In our tests on 18 doped crystals with gaps under 1 eV in r²SCAN, it missed 76 measured coefficients by 24 μV/K in the median, and nine in ten by under 100."}, "notes": ["BoltzTraP2 interpolated the bands from 94 k-points that symmetry leaves distinct, and misses further points near the edges by about 2 meV.", "Each mass is that of one parabolic band with as many electrons and the same conductivity or Seebeck coefficient. Those are of the electrons alone, and count the undoped crystal's own among them.", "The values without an axis are for grains of all orientations side by side.", "While one sign of carrier conducts, the coefficient depends on how the relaxation time changes with energy, and not on its length. The second set of values has scattering in proportion to the density of states, which in doped crystals missed measurements by more, nearly always falling short, and sometimes had the wrong sign.", "Doping only moves the Fermi level in the static crystal's bands, which is crude at 10²¹ per cm³. Phonon drag and polarons are left out, and whether the crystal can be so doped or so heated isn't calculated."], "caution": "Some of these results are doubtful; see the notes after them.", "structure": {"cell": {"a": 7.205, "c": 4.28}, "sites": [["Ca", "3f", 0.413, 0, 0], ["Ag", "3g", 0.7498, 0, 0.5], ["As", "1a", 0, 0, 0], ["As", "2d", "1/3", "2/3", 0.5]], "relaxed_in": "r²SCAN", "starting_structure": "a measured one from the Crystallography Open Database"}, "values": {"net_doping_per_cm3": [1e+18, 1e+19, 1e+20, 1e+21], "seebeck_coefficient_microvolt_per_K": {"300 K": [-33, -107, -25, null], "600 K": [21, -64, -56, null], "900 K": [22, -22, -90, null]}, "seebeck_coefficient_with_scattering_by_density_of_states_microvolt_per_K": {"300 K": [-30, -86, -2, null], "600 K": [-9, -60, -8, null], "900 K": [-14, -34, -18, null]}, "seebeck_coefficient_by_axis_microvolt_per_K": {"a": {"300 K": [-38, -117, -31, null], "600 K": [0, -87, -64, null], "900 K": [-11, -55, -98, null]}, "c": {"300 K": [-29, -99, -16, null], "600 K": [38, -43, -43, null], "900 K": [52, 12, -77, null]}}, "conductivity_over_relaxation_time_1e18_per_ohm_m_s": {"300 K": [0.78, 2.2, 11, null], "600 K": [2.4, 2.7, 11, null], "900 K": [4.0, 4.1, 10, null]}, "conductivity_over_relaxation_time_by_axis_1e18_per_ohm_m_s": {"a": {"300 K": [0.52, 1.5, 10, null], "600 K": [1.7, 2.0, 9.9, null], "900 K": [2.9, 3.1, 9.4, null]}, "c": {"300 K": [1.3, 3.5, 12, null], "600 K": [3.8, 4.1, 12, null], "900 K": [6.2, 6.1, 12, null]}}, "undoped_seebeck_coefficient_microvolt_per_K": {"300 K": 37, "600 K": 32, "900 K": 26}, "undoped_seebeck_coefficient_with_scattering_by_density_of_states_microvolt_per_K": {"300 K": 23, "600 K": -2, "900 K": -11}, "undoped_seebeck_coefficient_by_axis_microvolt_per_K": {"a": {"300 K": 33, "600 K": 13, "900 K": -5}, "c": {"300 K": 40, "600 K": 49, "900 K": 56}}, "undoped_conductivity_over_relaxation_time_1e18_per_ohm_m_s": {"300 K": 0.77, "600 K": 2.4, "900 K": 4.0}, "undoped_conductivity_over_relaxation_time_by_axis_1e18_per_ohm_m_s": {"a": {"300 K": 0.51, "600 K": 1.7, "900 K": 2.9}, "c": {"300 K": 1.3, "600 K": 3.9, "900 K": 6.3}}, "undoped_carriers_of_each_sign_per_cm3": {"300 K": 1.3e+18, "600 K": 6e+18, "900 K": 1.3e+19}, "fermi_level_above_the_conduction_band_bottom_eV": {"300 K": [-0.02, 0.04, 0.28, null], "600 K": [-0.02, 0.02, 0.27, null], "900 K": [-0.02, 0.02, 0.25, null]}, "conductivity_mass_in_electron_masses": {"300 K": [0.11, 0.13, 0.26, null], "600 K": [0.16, 0.17, 0.27, null], "900 K": [0.2, 0.2, 0.28, null]}, "seebeck_mass_in_electron_masses": {"300 K": [0.22, 0.2, 0.18, null], "600 K": [0.2, 0.19, 0.21, null], "900 K": [0.2, 0.2, 0.24, null]}, "highest_power_factor_over_relaxation_time_1e10_W_per_m_K2_s": {"300 K": 2.5, "600 K": 9.0, "900 K": 18}, "doping_at_that_power_factor_per_cm3": {"300 K": 9e+18, "600 K": 3e+20, "900 K": 4e+20}, "seebeck_coefficient_at_that_power_factor_microvolt_per_K": {"300 K": -110, "600 K": -61, "900 K": -83}, "gap_of_these_bands_eV": 0.06}, "ground_state": {"method": "r²SCAN", "program": "dft", "energy_above_hull_meV_per_atom": 0, "magnetic_order": "none"}, "notes_on_the_results": {"notes": ["The undoped crystal's own electrons and holes change the coefficient by 10 μV/K or more up to 10¹⁸ per cm³ at 300 K, up to 10¹⁹ at 600 K and up to 10¹⁹ at 900 K, and the second set's often at heavier doping and lower temperature too. Those values, of which some even have their sign reversed, hang on the gap, and on giving electrons and holes the same relaxation time. r²SCAN usually makes a gap too narrow. HSE06 gives these bands a gap of 0.07 eV.", "The bands have a gap of 0.06 eV, against a gap or overlap of under 0.05 eV without spin–orbit coupling. A narrow gap or an overlap can change much with the method, and these results with it.", "Within 0.3 eV of their bottom, the conduction bands have minima at a point near k = (0.07, 0.03, 0) (one valley). Here k is in the reciprocal axes of the conventional cell. Valleys with a barrier of under 15 meV between them count as one.", "If the real crystal has a gap, even HSE06 may leave it too narrow or closed, since the structure was relaxed without one, which can move the bonds that set it.", "The undoped values hang on the gap, and the coefficient above all on the assumption that electrons and holes have the same relaxation time. At 600 and 900 K the two sets disagree even in its sign, so the bands alone don't settle it.", "A null Seebeck coefficient at one doping is where the Fermi level would lie over 0.5 eV beyond the gap, which wasn't calculated.", "The highest power factor is sought among the dopings of 10¹⁷ to 10²¹ per cm³ that give the coefficient the carriers' own sign, and leave the Fermi level within 0.5 eV of the gap. At 600 and 900 K it is still rising at one of those limits. At 600 and 900 K its coefficient is under 100 μV/K in size, so the carriers' own conduction of heat would leave a poor thermoelectric.", "The remaining notes are on the crystal's structure and ground state.", "The ground state's bands, in r²SCAN, touch or overlap only slightly, and that functional can close a real gap."]}, "run_times": {"this_property": ["r²SCAN+SOC single point with band energies, 4 runs (9 atoms, 112 k-points): from 19 s (bands at 23 k-points) to 31 s (bands at 50 k-points) on 16 vCPUs (AMD EPYC), summing to 91 s.", "BoltzTraP2, band interpolation and Boltzmann transport (9 atoms, 12 bands, 94 irreducible k-points): 10 s on 4 vCPUs (Intel Xeon).", "BoltzTraP2, band interpolation and search for valleys (9 atoms, 12 bands, 94 irreducible k-points): 6 s on 4 vCPUs (Intel Xeon).", "Together these used 25 vCPU-minutes."]}}